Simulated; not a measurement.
{"formula": "Sr2Cu4GeSb3", "space_group": "P-4m2", "property": "orbital make-up of the electronic states", "method": {"name": "r²SCAN, with Löwdin's projections of the states", "program": "our DFT code", "known_error": "In our tests on 61 crystals, our DFT code and VASP agreed within 0.05 eV on a centre and 1 point on a share nine times in ten, but another choice of orbitals often changes a share by 10 to 60% of itself, and typically moves a centre by 0.1 eV, or by 0.3 for an early metal's d and 0.7 for a metal's p."}, "notes": ["Our DFT code projects the states on free atoms' orbitals, made orthogonal by Löwdin's method, and our own script averages over energy, so counts and shares are approximate.", "A shell's centre is the mean energy of the middle 80% of its filled states, over all its element's atoms, and its marks are the means around their 10% and 90% points. Its count includes its share of the bonds, so a formally empty shell has one too.", "Energies are from the Fermi level, and states are counted down to −12 eV, or −17 for Ge 4s, Ge 4p, Sb 5s and Sb 5p. A shell may have gaps between its marks, so its centre is a mean and needn't be a level. Weight in a distant band can pull a mark far out, and the centre too.", "Densities of states are of both spins, and are converged to about 5%, except beside narrow peaks and in dips. Those at the Fermi level are averaged over about 0.1 eV, so beside a steep edge they take in its tail.", "The rest of the states lies in shells that aren't named, such as most elements' outer s, or in no orbital, as between the atoms. Most metals' empty p shells aren't projected on, so their neighbours' counts and shares take in part of that weight.", "The empty d shell of Sr is projected on for the shares, and not for the counts.", "The d shell of Sr is wide enough to take in part of the neighbours' states, so its weight at the Fermi level can be too high.", "These states are calculated without spin–orbit coupling, which would split Sb 5p."], "structure": {"cell": {"a": 4.442, "c": 10.82}, "sites": [["Sr", "2g", 0, 0.5, 0.2473], ["Cu", "1a", 0, 0, 0], ["Cu", "1b", 0.5, 0.5, 0], ["Cu", "2g", 0, 0.5, 0.6276], ["Ge", "1c", 0.5, 0.5, 0.5], ["Sb", "1d", 0, 0, 0.5], ["Sb", "2g", 0, 0.5, 0.8674]], "relaxed_in": "r²SCAN", "starting_structure": "a calculated one from the Alexandria database"}, "values": {"filled_shells": {"Cu 3d": {"electrons_per_atom": 9.8, "centre_eV": -3.15, "lower_mark_eV": -4.0, "upper_mark_eV": -2.1}, "Ge 4s": {"electrons_per_atom": 1.8, "centre_eV": -7.98, "lower_mark_eV": -10.8, "upper_mark_eV": -2.0}, "Ge 4p": {"electrons_per_atom": 3.1, "centre_eV": -3.02, "lower_mark_eV": null, "upper_mark_eV": -0.6}, "Sb 5s": {"electrons_per_atom": 1.7, "centre_eV": -9.73, "lower_mark_eV": -11.0, "upper_mark_eV": -4.7}, "Sb 5p": {"electrons_per_atom": 4.2, "centre_eV": -3.1, "lower_mark_eV": -5.4, "upper_mark_eV": -0.7}}, "states_at_the_fermi_level_per_eV_per_atom": 0.28, "mean_states_per_eV_per_atom_in_ranges_from_the_fermi_level": {"−1.5 to 0 eV": 0.46, "−0.3 to 0 eV": 0.36, "0 to 0.3 eV": 0.22, "0 to 1.5 eV": 0.17}, "shares_at_the_fermi_level_percent": {"Sb 5p": 44, "Cu 3d": 19, "Ge 4p": 14, "Sr 4d": 14, "Sb 5s": 2, "Ge 4s": 1, "the rest": 7}, "states_at_the_fermi_level_per_eV_per_atom_of_its_element": {"Sr 4d": 0.19, "Cu 3d": 0.13, "Ge 4s": 0.026, "Ge 4p": 0.4, "Sb 5s": 0.017, "Sb 5p": 0.41}}, "ground_state": {"method": "r²SCAN", "program": "our DFT code", "energy_above_hull_meV_per_atom": 17, "magnetic_order": "none"}, "notes_on_the_results": {"notes": ["Part of Ge 4p lies far down, among the s bands, which pull its lower mark down to −7.0 eV, so that isn't given as a value.", "Within 1.5 eV of the Fermi level the density of states, per eV and atom and averaged over about 0.1 eV, is highest (0.62) at the lower end of that range. Within 1.5 eV of the Fermi level it is lowest (0.10) at +0.95 eV."]}, "run_times": {"this_property": ["Our DFT code, r²SCAN single point with density of states, 2 runs (10 atoms, 256 k-points, 1,350-point k-mesh for the density of states): 39 to 46 s each on 16 vCPUs (AMD EPYC).", "Of these, the runs added for the analysis of the shells (methods run: r²SCAN) used 12 vCPU-minutes.", "Of these, the runs added for the analysis of the Fermi level (methods run: r²SCAN) used 10 vCPU-minutes.", "A calculation may also rest on runs that weren't added for it."]}}